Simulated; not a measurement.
{"formula": "ScHfRhPd", "space_group": "F-43m", "property": "plasma frequency and Fermi velocity", "method": {"name": "r²SCAN", "program": "The DFT code and BoltzTraP2 26.3.1", "known_error": "In our tests on 28 metals, its plasma frequencies missed the measured ones by 13% in the median and were mostly too high, most of all in the magnets Fe and FeSn, at 1.7 and 2.6 times the measured."}, "notes": ["BoltzTraP2 interpolated the bands from 104 irreducible k-points. The sums over the Fermi surface are at 300 K, without spin–orbit coupling. The plasma frequency is Drude's, unscreened. All electrons are taken to have one mean free path λ, which isn't calculated. Correlations that make electrons heavier are left out."], "values": {"plasma_frequency_eV": 5.68, "rms_fermi_velocity_1e5_m_per_s": 5.5, "resistivity_times_mean_free_path_1e-16_ohm_m2": 8.78}, "structure": {"cell": {"a": 6.537}, "sites": [["Sc", "4a", 0, 0, 0], ["Hf", "4b", 0.5, 0.5, 0.5], ["Rh", "4c", 0.25, 0.25, 0.25], ["Pd", "4d", 0.75, 0.75, 0.75]], "relaxed_in": "r²SCAN", "starting_structure": "a calculated one from the Alexandria database"}, "ground_state": {"method": "r²SCAN", "program": "dft", "energy_above_hull_meV_per_atom": 70, "magnetic_order": "none"}, "notes_on_the_results": {"notes": ["On their own k-mesh, these sums have 0.71 states per eV and atom at the Fermi level."]}, "run_times": {"this_property": ["r²SCAN single point with band energies, 3 runs (4 atoms, 9×9×9 k-mesh): from 10 s (bands at 45 k-points) to 22 s (bands at 320 k-points) on 4 vCPUs (AMD EPYC), summing to 45 s.", "BoltzTraP2, band interpolation and Boltzmann transport, 2 runs (4 atoms): 6 s (4 bands, 104 irreducible k-points) and 7 s (3 bands, 45 irreducible k-points) on 4 vCPUs (AMD EPYC).", "Together these used 3.9 vCPU-minutes."]}}